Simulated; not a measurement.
{"formula": "La2Ir4InAs3", "space_group": "P-4m2", "property": "plasma frequency and Fermi velocity", "method": {"name": "r²SCAN", "program": "The DFT code and BoltzTraP2 26.3.1", "known_error": "In our tests on 28 metals, its plasma frequencies missed the measured ones by 13% in the median and were mostly too high, most of all in the magnets Fe and FeSn, at 1.7 and 2.6 times the measured."}, "notes": ["BoltzTraP2 interpolated the bands from 115 irreducible k-points. The sums over the Fermi surface are at 300 K, without spin–orbit coupling. The plasma frequency is Drude's, unscreened. All electrons are taken to have one mean free path λ, which isn't calculated. Correlations that make electrons heavier are left out."], "values": {"plasma_frequency_eV": 3.37, "rms_fermi_velocity_1e5_m_per_s": 4.08, "resistivity_times_mean_free_path_1e-16_ohm_m2": 18.4, "lowest_plasma_frequency_eV": 2.99, "highest_plasma_frequency_eV": 3.54, "resistivity_times_mean_free_path_along_best_axis_1e-16_ohm_m2": 17.0, "resistivity_times_mean_free_path_along_worst_axis_1e-16_ohm_m2": 22.2}, "structure": {"cell": {"a": 4.186, "c": 11.022}, "sites": [["La", "2g", 0, 0.5, 0.2432], ["Ir", "1a", 0, 0, 0], ["Ir", "1b", 0.5, 0.5, 0], ["Ir", "2g", 0, 0.5, 0.6549], ["In", "1c", 0.5, 0.5, 0.5], ["As", "1d", 0, 0, 0.5], ["As", "2g", 0, 0.5, 0.872]], "relaxed_in": "r²SCAN", "starting_structure": "a calculated one from the Alexandria database"}, "ground_state": {"method": "r²SCAN", "program": "dft", "energy_above_hull_meV_per_atom": 78, "magnetic_order": "none"}, "notes_on_the_results": {"notes": ["The plasma frequency is 3.54 eV in the ab plane and 2.99 along c, with a root mean square of 3.37. On their own k-mesh, these sums have 0.50 states per eV and atom at the Fermi level.", "The resistivity times λ is 17.0 × 10⁻¹⁶ Ω m² in the ab plane and 22.2 along c, with a harmonic mean of 18.4."]}, "run_times": {"this_property": ["r²SCAN single point with band energies (10 atoms, 256 k-points, bands at 50 k-points): 32 s on 4 vCPUs (AMD EPYC).", "r²SCAN single point with band energies, 2 runs (10 atoms, 256 k-points): 13 s (bands at 115 k-points) and 60 s (bands at 320 k-points) on 16 vCPUs.", "BoltzTraP2, band interpolation and Boltzmann transport, 2 runs (10 atoms, 6 bands): 2 s (115 irreducible k-points) and 3 s (50 irreducible k-points) on 4 vCPUs (Intel Xeon).", "Together these used 22 vCPU-minutes."]}}